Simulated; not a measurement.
{"formula": "In(O2)F4", "space_group": "C2/m", "property": "effective masses", "method": {"name": "r²SCAN+rVV10 without spin–orbit coupling or phonons, as the bare bands' conductivity masses, averaged over each edge's carriers at 300 K", "program": "The DFT code and BoltzTraP2 26.3.1", "known_error": "We have no test on magnets or on bands as narrow as its electrons' and holes', whose masses depend strongly on the functional, and whose real carriers often hop as small polarons."}, "notes": ["The layers lie in the ab plane.", "A carrier's mass is the harmonic mean over directions.", "The distance to the next band is the least at one k-point, among the states within 0.1 eV of the edge.", "Spin–orbit coupling on its heavy atoms can change the masses markedly.", "The moments are held in their order, which a real crystal may have lost at 300 K. Another order, even of nearly the same energy, can halve or double a heavy mass.", "The remaining notes are on the crystal's structure and ground state.", "r²SCAN+rVV10 can choose the wrong magnetic order, or give one to a crystal that really has none."], "caution": "Some of these results are doubtful; see the notes after them.", "structure": {"cell": {"a": 5.19, "b": 5.147, "c": 6.325, "beta": 96.58}, "sites": [["In", "2a", 0, 0, 0], ["O", "4h", 0, 0.3892, 0.5], ["F", "8j", 0.2184, 0.252, 0.8072]], "relaxed_in": "r²SCAN+rVV10", "starting_structure": "a calculated one from the Alexandria database"}, "values": {"electron_mass_mₑ": 8.0, "electron_masses_by_direction_mₑ": {"at 13° from [101]": 4.4, "at 22° from a": 13, "along b": 14}, "electron_mass_within_layers_mₑ": 12, "electron_density_of_states_mass_mₑ": 7.2, "effective_density_of_conduction_states_at_300_K_per_cm3": 4.8e+20, "distance_to_the_next_conduction_band_of_its_spin_eV": 0.64, "hole_mass_mₑ": 3.6, "hole_masses_by_direction_mₑ": {"along b": 2.3, "at 24° from the normal to the bc plane": 3.1, "at 13° from [10−1]": 12}, "hole_mass_within_layers_mₑ": 2.9, "hole_density_of_states_mass_mₑ": 5.1, "effective_density_of_valence_states_at_300_K_per_cm3": 2.9e+20, "distance_to_the_next_valence_band_of_its_spin_eV": 0.05}, "ground_state": {"method": "r²SCAN+rVV10", "program": "dft", "energy_above_hull_meV_per_atom": 38, "magnetic_order": "antiferromagnetic"}, "notes_on_the_results": {"notes": ["The gap of these bands, 1.15 eV, is well under HSE06's, 2.34, so their edges may be other states than the real ones, or have other shapes.", "The magnetic cell is twice as large as the crystal's primitive cell. That folds the bands, so the next band can be the same one, brought from another wavevector.", "The remaining notes are on the crystal's structure and ground state.", "The crystal's relaxation began in space group P-1 with 7 atoms in the primitive cell, and ended within 0.03 Å of the higher symmetry of space group C2/m.", "Where a spin is spread over several atoms, as here, the gap in r²SCAN+rVV10 was typically about half of HSE06's in our tests."]}, "run_times": {"this_property": ["r²SCAN+rVV10 single point with band energies, 6 runs (14 atoms, 240 k-points, spin-polarised): from 12 s (bands at 1 k-point) to 27 s (bands at 292 k-points) on 16 vCPUs (AMD EPYC), summing to 2.0 min.", "BoltzTraP2, band interpolation and Boltzmann transport (14 atoms, 12 bands, 350 irreducible k-points): 11 s on 4 vCPUs (AMD EPYC).", "Together these used 32 vCPU-minutes."]}}